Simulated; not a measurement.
{"formula": "ScPaGeO6", "space_group": "P-31c", "property": "band gap", "method": {"name": "HSE06, without phonons or spin–orbit coupling, but for the values that name the coupling", "program": "dft", "known_error": "In our three tests on gaps that end in an empty f level, HSE06 without spin–orbit coupling lay 0 to 1.1 eV above the measured optical gap."}, "notes": ["HSE06's band edges were sought on its k-mesh, at points where the ground state's bands lie at or near their edges, and where its own levels pointed to a narrower gap. So a place that symmetry doesn't fix is usually taken from those bands, and is only rough.", "The change that spin–orbit coupling makes to the gap is from HSE06 made self-consistent with it.", "Coordinates of k are in the reciprocal axes of the conventional cell.", "The remaining notes are on the crystal's structure and ground state.", "Few compounds of Pa have been made, so a missing competing phase is likelier than usual."], "structure": {"cell": {"a": 5.135, "c": 9.487}, "sites": [["Sc", "2c", "1/3", "2/3", 0.25], ["Pa", "2b", 0, 0, 0], ["Ge", "2d", "2/3", "1/3", 0.25], ["O", "12i", 0.0285, 0.361, 0.6361]], "relaxed_in": "r²SCAN", "starting_structure": "a calculated one from the Alexandria database"}, "values": {"band_gap_eV": 4.71, "gap_type": "indirect", "valence_top_at": "near k = (0.21, 0, 0)", "conduction_bottom_at": "Γ", "least_direct_gap_eV": 4.76, "least_direct_gap_at": "Γ", "band_gap_with_spin_orbit_eV": 4.62, "least_direct_gap_with_spin_orbit_eV": 4.65}, "ground_state": {"method": "r²SCAN", "program": "dft", "energy_above_hull_meV_per_atom": 75, "band_gap_eV": 3.24, "band_gap_with_spin_orbit_eV": 3.1, "magnetic_order": "none"}, "notes_on_the_results": {"notes": ["At their nearest, the two edges' k-points lie 0.29 Å⁻¹ apart."]}, "run_times": {"this_property": ["HSE06 single point with band energies, 2 runs (18 atoms, 32 k-points): 60 s (bands at 3 k-points) and 68 s (bands at 2 k-points) on 16 vCPUs (Intel Xeon).", "HSE06+SOC single point with band energies (18 atoms, 32 k-points, bands at 3 k-points): 3.2 min on 32 vCPUs (Intel Xeon).", "Together these used 2.3 vCPU-hours."]}}